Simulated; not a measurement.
{"formula": "BS2", "space_group": "P2_1/c", "property": "Seebeck coefficient against doping and temperature", "of": {"carriers": "electrons"}, "method": {"name": "Boltzmann equation at a constant relaxation time, on r²SCAN's bands with spin–orbit coupling and without rVV10", "program": "The DFT code and BoltzTraP2 26.3.1", "known_error": "In our only tests with gaps over 1 eV in r²SCAN, on three oxides and TiCoSb, whose gaps reach 2.2 eV, it fell short of all 14 measured coefficients, typically by a third. Our checks add no k-points between the lines that a note describes, so a value can occasionally be off by several times what they show, above all where many bands cross near an edge, as in a supercell."}, "notes": ["Each mass is that of one parabolic band with as many electrons and the same conductivity or Seebeck coefficient.", "The values without an axis are for grains of all orientations side by side. In so low a symmetry the axes are the conductivity's principal ones, which are found anew at each doping and temperature.", "While one sign of carrier conducts, the coefficient depends on how the relaxation time changes with energy, and not on its length. The second set of values has scattering in proportion to the density of states, which in doped crystals missed measurements by more, nearly always falling short, and sometimes had the wrong sign.", "Doping only moves the Fermi level in the static crystal's bands, which is crude at 10²¹ per cm³. Phonon drag and polarons are left out, and whether the crystal can be so doped or so heated isn't calculated.", "The remaining notes are on the crystal's structure and ground state.", "The gap in r²SCAN+rVV10 is typically 20 to 30% too narrow, by our tests."], "caution": "Some of these results are doubtful; see the notes after them.", "values": {"net_doping_per_cm3": [1e+18, 1e+19, 1e+20, 1e+21], "seebeck_coefficient_microvolt_per_K": {"300 K": [-638, -442, -261, -129], "600 K": [-770, -572, -376, -192], "900 K": [-812, -614, -416, -221]}, "seebeck_coefficient_with_scattering_by_density_of_states_microvolt_per_K": {"300 K": [-522, -325, -140, -49], "600 K": [-666, -468, -276, -130], "900 K": [-750, -552, -356, -183]}, "seebeck_coefficient_by_axis_microvolt_per_K": {"best conducting": {"300 K": [-660, -464, -283, -141], "600 K": [-785, -587, -390, -203], "900 K": [-821, -623, -425, -228]}, "second": {"300 K": [-611, -414, -232, -100], "600 K": [-725, -527, -331, -147], "900 K": [-768, -569, -371, -176]}, "third": {"300 K": [-573, -376, -190, -64], "600 K": [-709, -511, -318, -158], "900 K": [-794, -595, -399, -222]}}, "conductivity_over_relaxation_time_1e18_per_ohm_m_s": {"300 K": [0.02, 0.2, 1.9, 14], "600 K": [0.014, 0.14, 1.4, 13], "900 K": [0.012, 0.12, 1.2, 12]}, "conductivity_over_relaxation_time_by_axis_1e18_per_ohm_m_s": {"best conducting": {"300 K": [0.039, 0.38, 3.7, 33], "600 K": [0.033, 0.33, 3.3, 31], "900 K": [0.03, 0.3, 3.0, 29]}, "second": {"300 K": [0.014, 0.13, 1.2, 7.6], "600 K": [0.0073, 0.073, 0.7, 5.6], "900 K": [0.0051, 0.051, 0.5, 4.3]}, "third": {"300 K": [0.0076, 0.074, 0.63, 2.5], "600 K": [0.0031, 0.031, 0.29, 2.1], "900 K": [0.0022, 0.022, 0.22, 1.9]}}, "fermi_level_above_the_conduction_band_bottom_eV": {"300 K": [-0.12, -0.06, 0.01, 0.09], "600 K": [-0.32, -0.2, -0.08, 0.06], "900 K": [-0.54, -0.36, -0.18, 0.01]}, "conductivity_mass_in_electron_masses": {"300 K": [1.4, 1.4, 1.5, 1.9], "600 K": [1.9, 2.0, 2.0, 2.2], "900 K": [2.3, 2.3, 2.3, 2.4]}, "seebeck_mass_in_electron_masses": {"300 K": [3.1, 3.1, 3.5, 5.0], "600 K": [4.2, 4.2, 4.3, 4.5], "900 K": [3.9, 3.9, 3.9, 3.8]}, "highest_power_factor_over_relaxation_time_1e10_W_per_m_K2_s": {"300 K": 24, "600 K": 48, "900 K": 58}, "doping_at_that_power_factor_per_cm3": {"300 K": 1e+21, "600 K": 1e+21, "900 K": 1e+21}, "seebeck_coefficient_at_that_power_factor_microvolt_per_K": {"300 K": -129, "600 K": -192, "900 K": -221}, "gap_of_these_bands_eV": 2.64}, "structure": {"cell": {"a": 6.806, "b": 10.544, "c": 7.683, "beta": 117.68}, "sites": [["B", "4e", 0.02, 0.1344, 0.2516], ["B", "4e", 0.1728, 0.6334, 0.7655], ["S", "4e", 0.0832, 0.1977, 0.759], ["S", "4e", 0.2451, 0.5857, 0.2753], ["S", "4e", 0.245, 0.0329, 0.2728], ["S", "4e", 0.3886, 0.7393, 0.7845]], "relaxed_in": "r²SCAN+rVV10", "starting_structure": "a calculated one from the Materials Cloud three-dimensional crystals database, as copied in the data set Massive Atomic Diversity"}, "ground_state": {"method": "r²SCAN+rVV10", "program": "dft", "energy_above_hull_meV_per_atom": 0, "magnetic_order": "none"}, "notes_on_the_results": {"notes": ["The bands have a gap of 2.64 eV, against a gap of 2.64 eV without spin–orbit coupling.", "Within 0.3 eV of their bottom, the conduction bands have minima at a point near k = (0.3, 0, −0.57) (2 valleys), at a point near k = (0.4, 0, 0.23) (2 valleys, 0.07 eV higher), at the zone-boundary point k = (0.5, 0, 0) (one valley, 0.11 eV higher) and at the zone-boundary point k = (0, 0, 0.5) (one valley, 0.24 eV higher). Here k is in the reciprocal axes of the conventional cell. Valleys with a barrier of under 15 meV between them count as one. Where two bands cross, the interpolation can make the crossing look like a valley.", "The sums count the calculated bands' states within 1.2 eV of the band edges, with BoltzTraP2's limit on the Fermi function's argument (fd._FD_XMAX) set to 60. For the second set, our script finds the mean squared velocity at each energy in bins of 0.005 meV, on up to eight randomly shifted k-meshes.", "BoltzTraP2 interpolated the bands from 603 k-points that symmetry leaves distinct, and misses further points near the edges by about 1 meV. The crystal's lattice planes lie up to 10.5 Å apart, so each k-point near a band edge was put on a line of 12 across the zone, at right angles to those planes. As a check, the sums were repeated with lines of half as many, and with a Fourier series that is smoother from one line to the next, each time with other random shifts. That changes the given tables of Seebeck coefficients and conductivities by 3% or less, with a coefficient's size taken as at least 86 μV/K and at most 500.", "The highest power factor is sought among the dopings of 10¹⁷ to 10²¹ per cm³ that give the coefficient the carriers' own sign, and leave the Fermi level within 0.5 eV of the gap. At 300, 600 and 900 K it is still rising at one of those limits."]}, "run_times": {"this_property": ["r²SCAN single point (24 atoms, 24 k-points): 14 s on 4 vCPUs (AMD EPYC).", "r²SCAN single point (24 atoms, 90 k-points): 12 s on 16 vCPUs (AMD EPYC).", "r²SCAN single point with band energies, 3 runs (24 atoms, 24 k-points): from 9 s (bands at 43 k-points) to 16 s (bands at 73 k-points) on 16 vCPUs (AMD EPYC), summing to 35 s.", "r²SCAN+SOC single point with band energies, 5 runs (24 atoms, 24 k-points): from 28 s (bands at 32 k-points) to 3.4 min (bands at 188 k-points) on 16 vCPUs, summing to 9.4 min.", "BoltzTraP2, band interpolation and Boltzmann transport, 3 runs (24 atoms, 14 bands): from 17 s (603 irreducible k-points) to 18 s (405 irreducible k-points) on 4 vCPUs (AMD EPYC), summing to 53 s.", "BoltzTraP2, band interpolation and search for valleys (24 atoms, 14 bands, 234 irreducible k-points): 2 s on 4 vCPUs (AMD EPYC).", "Together these used 2.8 vCPU-hours."]}}